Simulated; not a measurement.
{"formula": "YB3O6", "space_group": "Ibam", "property": "point defect", "of": {"defect": "Mg on Y's site"}, "method": {"name": "r²SCAN supercell at one k-point, searched from several starting structures in PBEsol, relaxed in VASP, given its energies by single points in our DFT code, corrected for its size, and set against HSE06's band edges", "program": "VASP 6.6.1 for the supercells' structures, with our DFT code for their energies, our DFT code for the band edges and the permittivity, and pydefect 0.10.1 for the correction", "known_error": "Twenty-four acceptors' levels were 0.26 eV from measured ones on average, and mostly too deep, and localised holes were up to 0.8 eV too deep; formation energies were 0.5 eV off for Schottky and Frenkel pairs, nearly all in halides, and a like calculation of neutral oxygen vacancies was 0.8 eV off. All those tests but the oxygen vacancies' had VASP's energies for the supercells, and not our DFT code's. The cells weren't relaxed again in our DFT code, which would usually change the energies only slightly. A capture's relaxation and emission peak are more sensitive to that."}, "notes": ["Charges from +3 to −1 were calculated, in a supercell of 80 atoms whose images lie 9.8 Å apart. There, at one mean-value k-point, away from Γ, VASP relaxed 18 defect structures with PBEsol, and then, with r²SCAN, the best at each charge that the defect held. A relaxation stops, often at its first step in the second functional, once it is predicted to gain under 4 meV more in the first or 8 meV in the second, and that gain is counted. One that runs out of steps may have up to 50 meV left. The size correction (after Kumagai and Oba) uses a static permittivity of 7.4 to 8.9 by axis.", "The remaining notes are on the crystal's structure and ground state.", "The gap in r²SCAN is typically 20 to 30% too narrow, by our tests."], "caution": "Some of these results are doubtful; see the notes after them.", "values": {"host_band_gap_eV": 6.93, "stable_charges": [0, -1], "further_charges_may_be_stable": true, "transition_levels": [{"charges": "0/-1", "above_valence_band_eV": 1.37, "below_conduction_band_eV": 5.56, "kind": "hole localised at the defect"}], "formation_energy_with_fermi_level_at_valence_band_top_eV": {"+1": null, "0": 3.14, "-1": 4.51}, "formation_energy_with_fermi_level_in_mid_gap_eV": 1.04, "growth_for_these_energies": {"favours_the_defect": "most", "chemical_potentials_from_elements_at_0_K_eV": {"Mg": -5.86, "Y": -8.84}, "in_equilibrium_with": ["O₂ gas at 1000 K and 1 bar", "solid YBO₃ from the Materials Project", "solid YB₅O₉ from the Materials Project", "solid YMgB₅O₁₀ from OQMD"]}, "unpaired_electrons": {"0": 1, "-1": 0}, "capture_of_a_carrier": {"charge_before": 0, "captures": "electron", "zero_phonon_line_eV": 5.56, "relaxation_energy_eV": 1.48, "mean_phonon_energy_meV": 96, "huang_rhys_factor": null, "classical_barrier_to_nonradiative_capture_eV": 2.82, "emission_peak_if_radiative_eV": 4.09, "emission_width_at_300_K_eV": 0.91}}, "structure": {"cell": {"a": 6.062, "b": 8.327, "c": 7.759}, "sites": [["Y", "4a", 0, 0, 0.25], ["B", "4b", 0.5, 0, 0.25], ["B", "8j", 0.1199, 0.3142, 0], ["O", "8j", 0.0664, 0.1588, 0], ["O", "16k", 0.1529, 0.3997, 0.1519]], "relaxed_in": "r²SCAN", "starting_structure": "a calculated one from the Materials Project"}, "ground_state": {"method": "r²SCAN", "program": "our DFT code", "energy_above_hull_meV_per_atom": 0, "magnetic_order": "none"}, "notes_on_the_results": {"notes": ["Aligned by the mean electrostatic potential, HSE06's valence-band top lies 0.90 eV below r²SCAN's, and its conduction-band bottom 0.40 eV above r²SCAN's, whose gap is 5.63 eV with the supercell's settings. Unless it is said below, a deep level stays put while those edges move, so its depth changes by that edge's shift.", "The formation energies and levels are from single points in our DFT code with r²SCAN, at the same k-point, on the structures that VASP relaxed: the perfect cell's and the defect's at charges of +3, +2, +1, 0 and −1, and also as the trapped hole distorts it. The elements' energies are our DFT code's too, as the chemical potentials are. The structures, the spins, the orbitals that decide which states count and the relaxation that follows a capture are VASP's. So are r²SCAN's own gap and band edges above, and the energy by which the perfect crystal traps a carrier, which therefore compares only roughly with the energies here.", "At the level (0/−1) the hole is localised on a single O (one with 1 B, 1 Mg and 1 Y neighbours). Its energy is taken from the orbital that it empties, in the distorted cell with that orbital filled, since r²SCAN would spread it out, and moves with the valence-band top from r²SCAN to HSE06. It isn't known whether the defect can turn positive, since no starting structure put a second hole into the first one's distortion.", "At a charge of −1, it has 7 O at 2.20 to 2.53 Å, where Y had 8 O at 2.39 Å (of which 1 O is now 2.73 Å away). At a charge of 0 the defect has the localised hole. 71% of its orbital is on one O, with 16% on another O nearby. The first O's bond to B, of 1.33 Å, lengthens by 0.02 Å, its bond to Mg, of 2.20 Å, lengthens by 0.96 Å, and its bond to Y, of 2.38 Å, lengthens by 0.04 Å. The O moves 0.57 Å relative to those neighbours.", "At a charge of +1 it or the atoms near it can rearrange, but the best such structure that was found didn't come out stable: it has 6 O at 2.07 to 2.47 Å, where Y had 8 O at 2.39 Å (of which 2 O are now 2.63 to 2.69 Å away), and lies 0.3 Å off the site, and one O atom has moved 0.9 Å off its site, and two O have formed a bond of 1.52 Å.", "At a charge of 0 the defect can capture an electron from the conduction-band bottom, which frees 5.56 eV. The atoms then move, by 4.9 amu^½ Å in mass-weighted distance, and give 1.48 eV to phonons, so the emission peaks at 4.09 eV. Of that relaxation, 0.48 eV is the correction for the cell's size, mostly for the ions' polarisation beyond it. The motion and its forces are only those within the cell. By the forces that set off that motion, the phonons' mean energy is 96 meV, and so the Huang–Rhys factor is 15. That makes the band 0.89 eV wide at half its height in the cold, and 0.91 eV at 300 K. The two states' parabolas cross 2.8 eV up, which is the classical barrier to capture without light. Any error in HSE06's gap passes into these energies. Stiff modes rule the phonons' mean energy, and far softer ones the atoms' motion, so that Huang–Rhys factor can't be trusted. The electron is taken from its band's edge, though by this method it first traps itself in this crystal, by 0.37 eV, which would lower the zero-phonon line by as much. In our tests in GaN, this method's emission peaks were 0.15 to 0.9 eV too low.", "By this method a hole also traps itself in the perfect crystal, by 0.52 eV, so no more than the rest of its depth binds it to the defect.", "O₂ is taken as no richer than at 1000 K and 1 bar, and all else is at 0 K. With the Fermi level less than 2.42 eV below the conduction-band bottom its energy is below zero, so it would form until it had pushed the Fermi level back.", "Only the nearest neighbours are listed, so longer bonds may be left out. HSE06 often makes so wide a gap too narrow, by a few tenths of an eV or, in the widest, by over 2 eV, so levels may lie further from one edge or both than is given, and one just inside the true gap may be missed. The edges' error also passes into the formation energies of charged states, and of those with a shallow or localised carrier.", "Another form of this crystal is 1 meV per atom lower, so this one may be unstable to a distortion that this supercell can't hold.", "With two or more holes, this defect may have a lower structure than the search found, since two O atoms can then bond, and not every pair was tried. So the values that this is likeliest to change aren't given, and the others are for the structures that were found.", "The remaining notes are on the crystal's structure and ground state.", "The crystal's relaxation began in space group C2/c with 20 atoms in the primitive cell, and ended within 0.03 Å of the higher symmetry of space group Ibam."]}, "run_times": {"this_property": ["Our DFT code, r²SCAN single point (20 atoms, 45 k-points): 13 s on 4 vCPUs (Intel Xeon).", "Our DFT code, r²SCAN single point (20 atoms, 6×6×6 k-mesh): 7 s on 16 vCPUs (AMD EPYC).", "Our DFT code, HSE06 single point with band energies (20 atoms, 3×3×3 k-mesh, bands at 1 k-point): 21 s on 16 vCPUs (AMD EPYC).", "Our DFT code, r²SCAN single point with band energies (20 atoms, 100 k-points, bands at 4 k-points): 10 s on 4 vCPUs (Intel Xeon).", "Our DFT code, r²SCAN DFPT Γ-point phonons, permittivity and Born charges with their ground state (20 atoms, 45 k-points, further k-points of its own for the field's response): 19 s on 16 vCPUs (AMD EPYC).", "pydefect, finite-size charge corrections, 30 runs: 2 to 4 s each on 4 vCPUs, summing to 86 s.", "Our DFT code, r²SCAN single point, 7 runs (80 atoms, 1 k-point): from 23 s (charged cell) to 47 s (spin-polarised) on 4 vCPUs (Intel Xeon), summing to 4.1 min.", "Our DFT code, r²SCAN single point with band energies (20 atoms, 100 k-points, bands at 14 k-points): 22 s on 4 vCPUs (Intel Xeon).", "Its runs, timed or not, include those on the perfect crystal, and any on an element, but not those behind its hull of competing phases."]}}